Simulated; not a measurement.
{"material": "amorphous GeO₂", "defect": "interstitial O", "method": "These results are calculated by density functional theory, in the hybrid HSE06 unless a key names another functional. The film is modelled by 6 periodic cells, with no surface, which were chosen from 11 for a low energy and a wide gap. First the learned potential PET-MAD-S 1.6 quenched them from the melt at about 60 K/ps, with springs to keep hot anions from pairing. r²SCAN then aged each by keeping whichever of over 100 local disturbances lowered it, and r²SCAN+rVV10 relaxed it to zero stress. Plain r²SCAN then relaxed its atoms once more. Each site is a random hollow of a cell. The film only relaxes about the defect, and isn't melted or annealed with it. The search can move the defect by a bond or more, and to another place at each charge. Our plane-wave PAW DFT code relaxed each charge at fixed volume and spin, first in r²SCAN (500 eV) from distorted starts and from the neighbouring charges' structures, and then in HSE06 (450 eV) from the best of those, at the k-point (¼, ¼, ¼), with Γ too for the band edges. Spin–orbit coupling and zero-point motion are left out. Charged cells have Kumagai and Oba's correction, and vertical levels that of Gake et al., both in our own code, with the film's dielectric constants from perturbation theory in r²SCAN, at Γ in one to three of its cells.", "known_error": "In our tests, mostly on vacancies, H and main-group guests in oxides and nitrides, a site's thermodynamic level in HSE06 moved by 0.05 eV in VASP at the same structures (root mean square), by 0.2 in a cell four times as large, and by 0.2 with 60% more starts, which moved a mean of six sites by 0.1. Most hardly moved, and a few by 1 eV or more. Those starts moved HSE06's vertical levels by 0.4 eV, and formation energies in both HSE06 and r²SCAN by 0.2, apart from two sites in Si₃N₄. Where we compared them, HSE06's gaps of such cells lay from about 1.5 eV under measured ones (SiO₂ and AlN) to about 1 over (Nb₂O₅), so whether a level near an edge is in a real film's gap isn't settled.", "check_against_measurements": "In HSE06, eleven vertical levels in amorphous oxides were 0.9 eV from measured absorption, photoemission and detrapping energies (root mean square), which misses our bar of 0.6, though an absorption also has the attraction that these leave out. The error in a change was 1.2 eV, against 2.1 for predicting none. HSE06's thermodynamic levels in two silicate glasses failed against redox potentials in melts: under 80% of pairs were in order, and changes were worse than predicting none. A melt compensates each charge and these cells don't, and the errors follow the defect's charge, by about 1 eV for each unit.", "definitions": "A level is the Fermi level at which two relaxed charges are equal in energy, whatever barrier lies between them. A vertical level keeps the atoms of its first charge, and has no attraction between electron and hole. Each method's edges are its own highest filled and lowest empty levels of the same cell with nothing added. They can be tail states, and they and the film's own traps can lie on the miscoordinated atoms that a fast quench leaves. U is the level at which a charge gains an electron less that at which it loses one. It is given only at sites where every carrier is on or beside the defect, so its mean needn't be the difference of the mean levels. A carrier counts as spread if under about half of it lies in a sphere of 15 atoms' volume. So small a cell can't hold a shallow, hydrogen-like state. A state with no unpaired electron is spin-restricted. Each method has its own state of each charge, which is the lowest that it found, except that one with a spread carrier has to be 0.7 eV lower to count, and one with a carrier trapped elsewhere 0.5 eV. Charges that weren't tried can be lower, as the film itself can trap further carriers. A bond is any contact within 0.45 Å of the covalent radii's sum that no third atom bridges at over 80°. Formation energies have the Fermi level at the method's own valence edge, and exchange atoms with O₂ molecules. They leave out what the glass itself gained, where undoing the defect shows a gain. An atom's spin or share is that in its Voronoi cell.", "charges_tried": ["+1", "0", "−1", "−2"], "site": "4 of 6", "place_angstrom": [10.74, 2.13, 2.46], "the_host_cells_atoms_by_number_of_bonds_in_r2scan": {"Ge": {"4": 35, "5": 1}, "O": {"2": 71, "3": 1}}, "structure_before_relaxing_made_from_the_r2scan_host": {"lattice_angstrom": [[11.869, 0.055, -0.05], [0.055, 12.059, -0.165], [-0.05, -0.165, 12.231]], "positions_angstrom": {"Ge1": [2.55, 2.88, 2.69], "Ge2": [0.16, 8.13, 9.55], "Ge3": [2.22, 9.86, 6.77], "Ge4": [2.23, 8.12, 4.3], "Ge5": [9.19, 2.96, 6.04], "Ge6": [11.21, 7.44, 3.66], "Ge7": [11.16, 3.97, 8.07], "Ge8": [5.9, 1.23, 11.0], "Ge9": [8.82, 8.25, 9.52], "Ge10": [4.68, 5.85, 8.45], "Ge11": [6.89, 10.37, 10.67], "Ge12": [6.5, 4.24, 6.69], "Ge13": [1.86, 4.73, -0.04], "Ge14": [11.54, 9.73, 1.49], "Ge15": [11.7, 7.22, 0.14], "Ge16": [7.9, 3.45, 0.23], "Ge17": [6.11, 8.48, 0.77], "Ge18": [5.13, 2.55, 4.39], "Ge19": [2.1, 11.96, 1.6], "Ge20": [2.7, 9.53, 9.87], "Ge21": [6.92, 7.27, 6.94], "Ge22": [1.34, 5.29, 4.46], "Ge23": [8.05, 2.07, 3.3], "Ge24": [4.08, 11.91, 5.46], "Ge25": [1.48, 6.04, 7.77], "Ge26": [4.33, 10.14, 2.8], "Ge27": [8.66, 8.74, 4.87], "Ge28": [9.0, 0.45, 7.82], "Ge29": [9.6, 11.22, 3.54], "Ge30": [2.97, 0.39, 11.22], "Ge31": [4.07, 6.73, 11.26], "Ge32": [6.05, 11.85, 8.08], "Ge33": [10.84, 10.35, 6.32], "Ge34": [8.56, 6.64, -0.04], "Ge35": [0.94, 2.29, 9.94], "Ge36": [9.85, 2.2, 10.27], "O37": [4.37, 1.22, 11.84], "O38": [3.28, 5.21, 11.53], "O39": [9.49, 7.68, 3.72], "O40": [2.87, 8.48, 5.87], "O41": [5.21, 7.05, 7.27], "O42": [9.08, 0.69, 3.06], "O43": [11.48, 9.03, -0.09], "O44": [8.48, 9.67, 10.5], "O45": [2.34, 1.27, 9.86], "O46": [1.59, 5.37, 6.18], "O47": [4.82, 11.51, 6.96], "O48": [8.25, 10.3, 4.19], "O49": [10.06, 11.11, 7.69], "O50": [2.01, 1.22, 2.9], "O51": [0.86, 10.82, 2.06], "O52": [10.17, 6.46, 0.57], "O53": [7.54, 5.65, 6.63], "O54": [7.71, 5.16, 0.26], "O55": [5.86, 9.32, 11.59], "O56": [7.14, 8.13, 5.43], "O57": [6.97, 11.96, 11.39], "O58": [2.97, 5.57, 8.55], "O59": [11.41, 1.43, 10.43], "O60": [11.81, 8.03, 2.08], "O61": [10.42, 8.44, 8.9], "O62": [5.25, 6.39, 10.01], "O63": [7.65, 2.96, 6.9], "O64": [6.16, 10.44, 9.09], "O65": [4.88, 11.04, 4.17], "O66": [0.99, 5.97, 0.82], "O67": [6.55, 1.58, 4.04], "O68": [5.6, 1.16, 9.27], "O69": [3.53, 10.83, 10.68], "O70": [0.2, 6.82, 10.7], "O71": [10.42, 4.11, 6.49], "O72": [7.63, 2.86, 1.83], "O73": [0.49, 8.37, 4.62], "O74": [2.22, 3.44, 1.09], "O75": [8.57, 6.8, 10.47], "O76": [0.52, 10.03, 7.06], "O77": [4.27, 3.02, 2.95], "O78": [3.05, 8.03, 10.7], "O79": [5.58, 4.02, 5.22], "O80": [4.06, 1.57, 5.38], "O81": [1.22, 7.71, 8.17], "O82": [4.9, 7.24, 0.55], "O83": [5.77, 9.34, 2.24], "O84": [9.91, 8.88, 6.08], "O85": [9.36, 2.65, 11.87], "O86": [0.59, 2.75, 8.27], "O87": [3.69, 11.22, 1.59], "O88": [1.74, 0.5, 0.17], "O89": [1.66, 3.67, 3.96], "O90": [2.48, 11.26, 5.71], "O91": [5.43, 4.32, 8.06], "O92": [10.85, 11.23, 4.78], "O93": [9.81, 1.43, 6.62], "O94": [7.74, 8.15, 8.17], "O95": [8.78, 1.07, 9.45], "O96": [2.99, 9.04, 3.05], "O97": [2.46, 6.46, 3.79], "O98": [8.94, 3.17, 4.34], "O99": [7.73, 7.87, 0.89], "O100": [10.05, 10.32, 2.1], "O101": [0.96, 9.63, 10.01], "O102": [9.92, 3.64, 9.26], "O103": [11.85, 5.51, 8.38], "O104": [7.47, 12.08, 7.09], "O105": [0.98, 3.76, 10.89], "O106": [3.17, 9.77, 8.22], "O107": [11.57, 5.76, 3.92], "O108": [6.6, 2.77, 11.36], "O109": [10.74, 2.13, 2.46]}}, "gap_in_hse06_ev": 5.14, "gap_in_r2scan_ev": 3.87, "levels": [{"charges": "+1/0", "above_valence_edge_in_hse06_ev": 1.79, "below_conduction_edge_in_hse06_ev": 3.35, "above_valence_edge_in_r2scan_ev": 0.89}, {"charges": "0/−1", "above_valence_edge_in_hse06_ev": 3.58, "below_conduction_edge_in_hse06_ev": 1.55, "above_valence_edge_in_r2scan_ev": 2.37}, {"charges": "−1/−2", "above_valence_edge_in_hse06_ev": 2.76, "below_conduction_edge_in_hse06_ev": 2.38, "above_valence_edge_in_r2scan_ev": 1.97}, {"charges": "0/−2", "above_valence_edge_in_hse06_ev": 3.17, "below_conduction_edge_in_hse06_ev": 1.97, "above_valence_edge_in_r2scan_ev": 2.17}], "vertical_levels": [{"from_charge": "+1", "to_charge": "0", "above_valence_edge_in_hse06_ev": 5.49, "below_conduction_edge_in_hse06_ev": -0.36, "notes_on_hse06": ["Here it lies within the conduction band."]}, {"from_charge": "0", "to_charge": "+1", "above_valence_edge_in_hse06_ev": -0.3, "below_conduction_edge_in_hse06_ev": 5.44, "notes_on_hse06": ["Here it lies within the valence band."]}, {"from_charge": "−1", "to_charge": "0", "above_valence_edge_in_hse06_ev": 0.06, "below_conduction_edge_in_hse06_ev": 5.08}, {"from_charge": "−1", "to_charge": "−2", "above_valence_edge_in_hse06_ev": 4.69, "below_conduction_edge_in_hse06_ev": 0.44}, {"from_charge": "−2", "to_charge": "−1", "above_valence_edge_in_hse06_ev": 1.23, "below_conduction_edge_in_hse06_ev": 3.9}], "u_by_charge_in_hse06_ev": {"0": 1.79, "−1": -0.83}, "states_in_hse06": [{"charge": "+1", "unpaired_electrons": 1, "carriers": "on or beside the defect", "lowest_of_the_charges_tried_at_fermi_levels": "below 1.79 eV", "formation_energy_in_hse06_ev": -0.5, "formation_energy_in_r2scan_ev": 0.3, "correction_included_in_hse06_ev": 0.22, "bonds_of_the_added_O": "O at 1.31, Ge at 1.83 Å", "O_atoms_that_moved_over_1.2_angstrom_and_may_have_moved_the_defect": 1, "new_bonds_between_anions": ["O92–O109 at 1.31 Å"], "atoms_with_most_spin": [{"atom": "O92", "spin": 0.69, "from_the_added_atom_angstrom": 1.3, "bonds": "O at 1.31 Å"}, {"atom": "O109", "spin": 0.3}], "unpaired_electrons_tried_in_either_method": [1, 3], "starts": {"HSE06": 1, "r²SCAN": 37}, "largest_force_ev_per_angstrom": 0.035, "relaxed_positions_of_atoms_that_moved_over_0.15_angstrom": {"Ge1": [2.38, 2.85, 2.68], "Ge2": [0.31, 8.0, 9.62], "Ge5": [9.26, 2.77, 5.93], "Ge12": [6.58, 4.34, 6.56], "Ge14": [11.48, 9.66, 1.36], "Ge15": [11.63, 7.08, 0.12], "Ge16": [7.78, 3.59, 0.18], "Ge21": [6.98, 7.38, 6.83], "Ge23": [7.88, 2.12, 3.11], "Ge27": [8.76, 9.03, 4.91], "Ge29": [9.39, 11.43, 2.97], "Ge33": [10.78, 9.84, 7.42], "O39": [9.52, 7.92, 3.8], "O41": [5.32, 7.19, 7.32], "O42": [8.45, 0.64, 2.38], "O43": [11.46, 8.87, -0.19], "O46": [1.74, 5.35, 6.1], "O48": [8.48, 10.58, 4.19], "O49": [9.96, 11.12, 8.18], "O51": [0.83, 10.68, 1.96], "O53": [7.54, 5.8, 6.35], "O54": [7.54, 5.29, -0.04], "O56": [7.22, 8.46, 5.48], "O61": [10.56, 8.61, 8.84], "O63": [7.7, 3.03, 6.69], "O67": [6.42, 1.72, 3.94], "O70": [0.04, 6.66, 10.64], "O71": [10.48, 3.93, 6.36], "O72": [7.61, 3.31, 1.88], "O75": [8.82, 6.9, 10.46], "O76": [0.56, 10.12, 7.24], "O77": [4.08, 3.07, 3.01], "O84": [9.97, 9.01, 6.17], "O85": [9.27, 2.84, 11.85], "O89": [1.42, 3.69, 3.85], "O91": [5.65, 4.46, 8.02], "O92": [11.36, 11.23, 4.53], "O93": [9.82, 1.3, 6.7], "O94": [7.94, 8.13, 8.09], "O95": [8.7, 1.24, 9.49], "O98": [9.11, 2.72, 4.21], "O100": [9.93, 10.35, 1.73], "O103": [11.93, 5.42, 8.22], "O105": [1.1, 3.76, 10.78], "O107": [11.5, 5.87, 4.05], "O109": [10.75, 0.14, 3.99]}}, {"charge": "0", "unpaired_electrons": 0, "carriers": "on or beside the defect", "lowest_of_the_charges_tried_at_fermi_levels": "above 1.79 eV and below 3.17 eV", "formation_energy_in_hse06_ev": 1.29, "formation_energy_in_r2scan_ev": 1.19, "bonds_of_the_added_O": "O at 1.43, Ge at 1.78 Å", "O_atoms_that_moved_over_1.2_angstrom_and_may_have_moved_the_defect": 1, "new_bonds_between_anions": ["O92–O109 at 1.43 Å"], "other_minima": [{"uncorrected_energy_over_this_in_hse06_ev": 0.47, "unpaired_electrons": 0}], "unpaired_electrons_tried_in_either_method": [0, 2], "starts": {"HSE06": 2, "r²SCAN": 33}, "largest_force_ev_per_angstrom": 0.033, "relaxed_positions_of_atoms_that_moved_over_0.15_angstrom": {"Ge16": [7.79, 3.56, 0.21], "Ge23": [7.91, 2.1, 3.16], "Ge27": [8.67, 8.9, 4.93], "Ge28": [9.11, 0.48, 7.97], "Ge29": [9.37, 11.35, 3.13], "Ge33": [10.98, 10.41, 6.48], "O38": [3.37, 5.19, 11.67], "O39": [9.53, 7.75, 3.92], "O42": [8.53, 0.61, 2.51], "O46": [1.73, 5.32, 6.16], "O47": [5.01, 11.47, 6.86], "O49": [10.37, 11.3, 7.84], "O53": [7.52, 5.72, 6.48], "O54": [7.6, 5.27, 0.11], "O56": [7.14, 8.29, 5.48], "O59": [11.4, 1.57, 10.58], "O63": [7.61, 2.97, 6.68], "O67": [6.46, 1.71, 4.02], "O72": [7.54, 3.19, 1.89], "O76": [0.62, 9.84, 7.15], "O81": [1.32, 7.59, 8.19], "O84": [9.79, 9.16, 6.24], "O85": [9.29, 2.79, 11.91], "O90": [2.52, 11.29, 5.88], "O92": [11.33, 11.02, 4.81], "O93": [9.86, 1.51, 6.79], "O98": [9.09, 2.83, 4.23], "O100": [9.97, 10.34, 1.85], "O104": [7.65, 11.95, 7.22], "O105": [1.14, 3.8, 10.78], "O109": [10.48, 0.02, 4.43]}}, {"charge": "−1", "unpaired_electrons": 1, "carriers": "on or beside the defect", "formation_energy_in_hse06_ev": 4.87, "formation_energy_in_r2scan_ev": 3.57, "correction_included_in_hse06_ev": 0.19, "bonds_of_the_added_O": "Ge at 1.75, Ge at 1.79 Å", "O_atoms_that_moved_over_1.2_angstrom_and_may_have_moved_the_defect": 2, "atoms_with_most_spin": [{"atom": "O42", "spin": 0.75, "from_the_added_atom_angstrom": 2.3, "bonds": "Ge at 1.88, Ge at 2.00 Å"}, {"atom": "O109", "spin": 0.15}, {"atom": "O93", "spin": 0.11, "from_the_added_atom_angstrom": 4.6, "bonds": "Ge at 1.73, Ge at 1.84 Å"}], "other_minima": [{"uncorrected_energy_over_this_in_hse06_ev": 0.13, "unpaired_electrons": 1}], "unpaired_electrons_tried_in_either_method": [1], "starts": {"HSE06": 2, "r²SCAN": 32}, "largest_force_ev_per_angstrom": 0.032, "relaxed_positions_of_atoms_that_moved_over_0.15_angstrom": {"Ge5": [9.21, 2.66, 5.87], "Ge7": [11.06, 3.78, 7.91], "Ge25": [1.44, 5.88, 7.79], "Ge28": [9.15, 0.41, 8.09], "Ge29": [9.58, 11.45, 3.73], "O42": [9.21, 0.93, 5.14], "O47": [5.02, 11.47, 6.86], "O48": [8.28, 10.41, 4.31], "O49": [10.26, 11.11, 7.79], "O58": [2.97, 5.4, 8.51], "O59": [11.47, 1.55, 10.54], "O63": [7.66, 2.84, 6.74], "O67": [6.45, 1.59, 3.91], "O71": [10.41, 3.91, 6.3], "O72": [7.47, 2.87, 1.74], "O76": [0.59, 9.86, 7.07], "O81": [1.25, 7.55, 8.25], "O85": [9.38, 2.82, 11.92], "O90": [2.53, 11.32, 5.85], "O92": [10.98, 11.1, 4.8], "O93": [9.97, 1.66, 7.22], "O95": [8.88, 0.97, 9.73], "O98": [8.79, 3.26, 4.23], "O100": [10.05, 10.45, 2.29], "O103": [11.76, 5.36, 8.23], "O104": [7.67, 11.98, 7.29], "O109": [8.94, 0.69, 2.82]}}, {"charge": "−2", "unpaired_electrons": 0, "lowest_of_the_charges_tried_at_fermi_levels": "above 3.17 eV", "formation_energy_in_hse06_ev": 7.63, "formation_energy_in_r2scan_ev": 5.54, "correction_included_in_hse06_ev": 0.93, "bonds_of_the_added_O": "Ge at 1.77, Ge at 1.79 Å", "O_atoms_that_moved_over_1.2_angstrom_and_may_have_moved_the_defect": 2, "unpaired_electrons_tried_in_either_method": [0], "starts": {"HSE06": 3, "r²SCAN": 18}, "largest_force_ev_per_angstrom": 0.019, "relaxed_positions_of_atoms_that_moved_over_0.15_angstrom": {"Ge5": [9.21, 2.61, 5.81], "Ge7": [11.04, 3.66, 7.87], "Ge10": [4.67, 5.74, 8.34], "Ge12": [6.6, 4.18, 6.54], "Ge14": [11.42, 9.78, 1.59], "Ge25": [1.42, 5.84, 7.77], "Ge27": [8.66, 8.91, 4.9], "Ge28": [9.17, 0.48, 8.11], "Ge29": [9.54, 11.61, 3.77], "Ge36": [9.9, 2.29, 10.4], "O42": [8.9, 1.01, 5.0], "O43": [11.34, 9.07, -0.01], "O46": [1.71, 5.48, 6.11], "O47": [5.0, 11.6, 6.91], "O48": [8.26, 10.47, 4.29], "O49": [10.27, 11.16, 7.83], "O58": [2.96, 5.41, 8.49], "O59": [11.47, 1.55, 10.58], "O63": [7.69, 2.87, 6.76], "O67": [6.46, 1.52, 3.84], "O71": [10.44, 3.87, 6.24], "O81": [1.2, 7.51, 8.23], "O85": [9.41, 2.85, 11.96], "O90": [2.54, 11.34, 5.83], "O91": [5.5, 4.28, 7.91], "O92": [10.96, 11.31, 4.87], "O93": [10.01, 1.74, 7.27], "O95": [8.89, 1.0, 9.76], "O98": [8.78, 3.34, 4.22], "O100": [10.11, 10.35, 2.47], "O103": [11.77, 5.25, 8.19], "O104": [7.69, 12.03, 7.32], "O109": [9.03, 0.65, 2.59]}}]}